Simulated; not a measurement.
{"formula": "C12H10Cl2N2Zn", "space_group": "P-1", "property": "relaxed structure and formation energy", "method": {"name": "r²SCAN+rVV10", "program": "dft", "known_error": "On molecular and organic crystals with hydrogen in our tests, none with a Hubbard U, it put 14 formation energies 0.1 eV per atom below their measured enthalpies, and made volumes 5% too small, on average. Its competing phases and elements may have used any of our builds. Put on one zero, their energies agreed within 0.13 meV per atom in nine of ten, but about one magnetic run in fifty ended in another state."}, "notes": ["The hull is built from a list of measured and predicted phases of these elements, in the same method. Most of those were relaxed by a learned potential and then loosely by DFT, which in a few left the potential's cell as it was.", "The formation energy leaves out zero-point energy, which matters with so much hydrogen.", "An organic compound can lie far above the hull and still keep, since its bonds change only over high barriers.", "The groups are judged by their atoms' distances, and leave out bonds to metals.", "A label such as N1 counts that element's sites, in the structure's order.", "The formation energy is relative to N₂ molecules, H₂ molecules, hcp Zn, graphite and Cl₂ molecules.", "Our list of phases has no other structure of this formula, so none was compared.", "The gap in r²SCAN+rVV10 is typically 20 to 30% too narrow, by our tests."], "caution": "Some of these results are doubtful; see the notes after them.", "structure": {"cell": {"a": 4.937, "b": 8.301, "c": 14.552, "alpha": 77.52, "beta": 93.57, "gamma": 92.7}, "sites": [["N", "2i", 0.1847, 0.3165, 0.3292], ["N", "2i", 0.1882, 0.6608, 0.1584], ["H", "2i", -0.1184, 0.2173, 0.7369], ["H", "2i", 0.1355, 0.4633, 0.424], ["H", "2i", 0.1119, 0.2792, 0.0588], ["H", "2i", 0.1344, 0.0484, 0.6756], ["H", "2i", 0.2166, 0.1518, 0.2432], ["H", "2i", 0.2423, 0.5578, 0.0442], ["H", "2i", 0.2232, 0.7151, 0.4915], ["H", "2i", 0.2386, 0.0428, 0.8298], ["H", "2i", 0.467, 0.1182, 0.5664], ["H", "2i", 0.4741, 0.096, 0.0783], ["Zn", "2i", 0.422, 0.4944, 0.2498], ["C", "2i", -0.067, 0.6503, 0.5965], ["C", "2i", -0.0596, 0.2261, 0.8087], ["C", "2i", 0.0686, 0.2618, 0.9876], ["C", "2i", 0.0806, 0.9347, 0.6528], ["C", "2i", 0.1135, 0.1746, 0.3027], ["C", "2i", 0.1279, 0.6463, 0.0694], ["C", "2i", 0.1316, 0.7521, 0.5492], ["C", "2i", 0.1386, 0.1294, 0.8612], ["C", "2i", 0.213, 0.1488, 0.9528], ["C", "2i", 0.2144, 0.8977, 0.5782], ["C", "2i", 0.4277, 0.0106, 0.5358], ["C", "2i", 0.4286, 0.059, 0.0117], ["Cl", "2i", 0.3662, 0.635, 0.8425], ["Cl", "2i", 0.5973, 0.6394, 0.3541]], "relaxed_in": "r²SCAN+rVV10", "before_relaxation": {"source": "a measured one from the Crystallography Open Database", "space_group": "P-1", "cell": {"a": 5.306, "b": 7.972, "c": 15.262, "alpha": 77.94, "beta": 88.69, "gamma": 88.8}, "sites": [["N", "2i", 0.1341, 0.317, 0.3244], ["N", "2i", 0.139, 0.6528, 0.1546], ["H", "2i", 0.008, 0.2334, 0.7544], ["H", "2i", 0.0119, 0.4751, 0.3989], ["H", "2i", 0.0575, 0.267, 0.0461], ["H", "2i", 0.0854, 0.0604, 0.6529], ["H", "2i", 0.2036, 0.1234, 0.2685], ["H", "2i", 0.231, 0.5735, 0.0451], ["H", "2i", 0.2894, 0.6977, 0.5206], ["H", "2i", 0.3025, 0.0698, 0.8399], ["H", "2i", 0.4217, 0.126, 0.5431], ["H", "2i", 0.4262, 0.0749, 0.0688], ["Zn", "2i", 0.3669, 0.4919, 0.2444], ["C", "2i", 0.0101, 0.6337, 0.6125], ["C", "2i", 0.0195, 0.241, 0.8142], ["C", "2i", 0.0531, 0.2592, 0.9862], ["C", "2i", 0.0718, 0.9508, 0.6415], ["C", "2i", 0.1027, 0.1606, 0.3115], ["C", "2i", 0.1211, 0.6457, 0.0687], ["C", "2i", 0.1913, 0.738, 0.5634], ["C", "2i", 0.1978, 0.1428, 0.865], ["C", "2i", 0.2232, 0.1512, 0.9538], ["C", "2i", 0.2269, 0.8998, 0.5774], ["C", "2i", 0.4172, 0.0174, 0.5299], ["C", "2i", 0.4178, 0.0554, 0.011], ["Cl", "2i", 0.3892, 0.6515, 0.8353], ["Cl", "2i", 0.4785, 0.6608, 0.3373]]}}, "values": {"formation_energy_eV_per_atom": -0.162, "energy_above_hull_meV_per_atom": 200, "cohesive_energy_eV_per_atom": 4.97, "band_gap_eV": 2.48, "gap_is_direct": false, "least_direct_gap_eV": 2.6, "density_g_per_cm3": 1.82, "volume_Å3_per_atom": 10.76, "magnetic_order": "none", "covalent_groups_of_non_metals_per_formula_unit": {"C12H10N2": 1}, "dimensions_of_bonding": 1, "is_polar": false, "nearest_neighbours_Å": {"H–C": 1.08, "N–C": 1.34, "C–C": 1.35, "N–Zn": 2.04, "Zn–Cl": 2.23}, "neighbours": {"N1 and N2": "2 C at 1.34 Å (118° apart) and 1 Zn at 2.04 Å", "H1, H2, H3, H4, H5, H6, H7, H8, H9 and H10": "1 C at 1.08 to 1.09 Å", "Zn": "2 N at 2.04 Å and 2 Cl at 2.23 and 2.24 Å [ZnN₂Cl₂ tetrahedron, angles 103 to 129°]", "C1, C2, C5 and C6": "1 H at 1.08 to 1.09 Å, 1 N at 1.34 Å and 1 C at 1.38 Å (N–C–C 122 to 123°)", "C3, C4, C7, C8, C11 and C12": "1 H at 1.08 to 1.09 Å and 2 C at 1.35 to 1.45 Å (C–C–C 119 to 125°)", "C9 and C10": "3 C at 1.40 to 1.45 Å", "Cl1 and Cl2": "1 Zn at 2.23 to 2.24 Å"}, "lowest_mixture_of_other_formulas": [{"formula": "Zn(NH3)2Cl2", "space_group": "Ima2", "share_of_atoms": 0.407, "formation_energy_eV_per_atom": -0.771, "structure_is_by_analogy": true}, {"formula": "C", "share_of_atoms": 0.407}, {"formula": "CH4", "space_group": "I-43m", "share_of_atoms": 0.185, "formation_energy_eV_per_atom": -0.258, "structure_is_from": "the Materials Project"}], "energy_above_that_mixture_meV_per_atom": 200}, "measured": ["Measured at an unlisted temperature: a = 5.306 Å, b = 7.972 Å, c = 15.262 Å, α = 77.94°, β = 88.69° and γ = 88.80° (Qin and Xu, Acta Crystallographica E, 2007; COD 2212740). The relaxed volume is 8.0% smaller. In the measured cell, the relaxed fractional coordinates put the farthest atom 0.76 Å from its measured place."], "notes_on_the_results": {"notes": ["DFT reaches this structure both by itself and after a learned potential has taken the relaxation's first steps. No distortion of lower symmetry was looked for, except any that an order of spins or orbitals brings, so the crystal may be unstable against one.", "The crystal's relaxation moved far from the starting structure.", "Its volume ends 8% smaller and its cell's a ends 7% shorter than in the measured structure from which it began. The calculation leaves out thermal and zero-point expansion.", "The strongest bonds, judged by their lengths, form chains, and the shortest contact between those is H–H at 2.26 Å. Between atoms other than H it is C–C at 3.26 Å.", "No moments survive from a start with parallel spins.", "The band gap is indirect, from the zone-boundary point k = (0.5, −0.5, 0) to Γ. The least direct gap lies at the zone-boundary point k = (0.5, −0.5, 0). Here k is in the reciprocal axes of the conventional cell."]}, "run_times": {"relaxation_and_ground_state": ["The learned potential PET-MAD, first guess at the structure, which DFT may not use (54 atoms): 38 s on 4 vCPUs (Intel Xeon).", "r²SCAN+rVV10 single point, 2 runs (54 atoms, 18 k-points, spin-polarised): 13 to 14 s each on 16 vCPUs (AMD EPYC).", "r²SCAN+rVV10 relaxation, 5 runs (54 atoms): from 12 s (12 k-points, 5 steps) to 51 s (18 k-points, 16 steps) on 16 vCPUs (AMD EPYC), summing to 2.3 min.", "r²SCAN+rVV10 single point with band energies, 2 runs (54 atoms, 24 k-points): 11 s (bands at 30 k-points) and 24 s (bands at 107 k-points) on 16 vCPUs (AMD EPYC).", "Together these used 55 vCPU-minutes."]}}